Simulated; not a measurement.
{"formula": "MnAl2O4", "space_group": "Fd-3m", "property": "the elastic constants, and the bulk, shear and Young's moduli", "method": {"name": "small strains, starting from the crystal as relaxed in r²SCAN+D3", "program": "our DFT code", "run_in": "r²SCAN+D3", "as_run": ["Our DFT code strained the relaxed crystal, in r²SCAN+D3."], "in_general": "The cell is strained slightly along each independent direction, its atoms are relaxed, and the elastic constants are read from the stresses, in the ground state's own method and magnetic order. The moduli are Hill's means for a dense polycrystal at 0 K. They say how a perfect crystal gives at first, and nothing of when it yields or breaks. Our DFT code, VASP or ABINIT gives the forces and stresses, and our own scripts fit the constants to them. Outside our DFT code they also relax the atoms, and they correct VASP's stress for its cutoff."}, "notes": ["Our DFT code strained the relaxed crystal, in r²SCAN+D3."], "caution": "Some of these results are doubtful; see the notes after them.", "structure": {"origin_choice": 2, "cell": {"a": 8.17}, "sites": [["Mn", "8a", 0.125, 0.125, 0.125], ["Al", "16d", 0.5, 0.5, 0.5], ["O", "32e", 0.2662, 0.2662, 0.2662]], "relaxed_in": "r²SCAN+D3", "starting_structure": "a calculated one from the Materials Project"}, "values": {"bulk_modulus_in_GPa": 204, "shear_modulus_in_GPa": 82, "Young's_modulus_in_GPa": 218}, "notes_on_the_results": {"notes": ["Elastic constants in GPa (atoms relaxed under strains of about 1%): C₁₁ = 281, C₁₂ = 166, C₄₄ = 105.", "A polycrystal, by Hill's mean: bulk modulus 204 GPa, shear modulus 82.4 GPa, Young's modulus 218 GPa, Poisson's ratio 0.32."], "on_the_method": {"caveats": ["D3's coefficients change steeply with this crystal's size, which may have given it a false cell, energy, modulus or magnetic order."]}}, "run_times": {"this_calculation": ["Our DFT code, r²SCAN+D3 relaxation in a fixed cell for the elastic constants, 2 runs (14 atoms, 5×5×5 k-mesh, spin-polarised, 3 steps): 18 to 23 s each on 16 vCPUs.", "Our DFT code, r²SCAN+D3 relaxation in a fixed cell for the elastic constants (14 atoms, 5×5×5 k-mesh, spin-polarised, 3 steps): 12 s on 4 vCPUs (AMD EPYC).", "Together these used 12 vCPU-minutes."]}}